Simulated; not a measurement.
{"formula": "SrNb2F11", "space_group": "Ibam", "property": "relaxed structure and formation energy", "method": {"name": "r²SCAN", "program": "dft", "known_error": "On oxides and halides in our tests, it missed measured formation enthalpies by 0.07 eV per atom and volumes by 1% on average. Its competing phases and elements may have used any of our builds. Put on one zero, their energies agreed within 0.13 meV per atom in nine of ten, but about one magnetic run in fifty ended in another state."}, "notes": ["A learned potential took the relaxation's first steps, and DFT finished it. No distortion of lower symmetry was looked for, except any that an order of spins or orbitals brings, so the crystal may be unstable against one.", "The hull is built from a list of measured and predicted phases of these elements, in the same method. Most of those were relaxed by a learned potential and then loosely by DFT, which in a few left the potential's cell as it was.", "In our tests the cohesive energies of 22 transition metals missed by 0.4 eV per atom on average, and a compound carries its elements' errors in proportion.", "A label such as F1 counts that element's sites, in the structure's order.", "The formation energy is relative to fcc Sr (ferromagnetic in r²SCAN, unlike the real metal; the moments lower that metal by about 8 meV per Sr atom), bcc Nb and F₂ molecules.", "Our list of phases has no other structure of this formula, so none was compared.", "Without a U, r²SCAN can turn an insulating oxide or halide with moments into a metal.", "r²SCAN can give a metal moments that are too large, or that the real one lacks, and can choose the wrong order."], "caution": "Some of these results are doubtful; see the notes after them.", "values": {"formation_energy_eV_per_atom": -3.529, "energy_above_hull_meV_per_atom": 29, "cohesive_energy_eV_per_atom": 5.27, "band_gap_eV": 0.0, "states_at_fermi_level_per_eV_per_atom": 0.09, "unenhanced_sommerfeld_coefficient_mJ_per_K2_per_mol_of_atoms": 0.21, "density_g_per_cm3": 3.73, "volume_Å3_per_atom": 15.36, "magnetic_order": "ferromagnetic", "kind_of_order_is_decided_in_this_method": false, "net_moment_μB_per_formula_unit": 1.0, "dimensions_of_bonding": 3, "is_polar": false, "nearest_neighbours_Å": {"Nb–F": 1.94, "Sr–F": 2.47}, "neighbours": {"Sr": "8 F (4 at 2.47 and 4 at 2.50 Å) [SrF₈ square antiprism]", "Nb": "7 F at 1.94 to 2.08 Å", "F1": "2 Nb at 2.06 Å (180° apart)", "F2": "2 Nb at 2.07 and 2.08 Å (160° apart)", "F3": "1 Nb at 1.94 Å and 1 Sr at 2.47 Å", "F4": "1 Nb at 1.94 Å and 1 Sr at 2.50 Å"}, "lowest_mixture_of_other_formulas": [{"formula": "SrNbF7", "space_group": "P2_1/m", "share_of_atoms": 0.643, "formation_energy_eV_per_atom": -3.729, "structure_is_by_analogy": true}, {"formula": "NbF5", "space_group": "C2/m", "share_of_atoms": 0.257, "formation_energy_eV_per_atom": -3.339, "structure_is_from": "the Materials Project"}, {"formula": "Nb2F5", "space_group": "Im-3m", "share_of_atoms": 0.1, "formation_energy_eV_per_atom": -3.022, "structure_is_from": "the Materials Project"}], "energy_above_that_mixture_meV_per_atom": 29}, "structure": {"cell": {"a": 7.682, "b": 10.006, "c": 11.189}, "sites": [["Sr", "4a", 0, 0, 0.25], ["Nb", "8j", 0.1315, 0.3202, 0], ["F", "4d", 0.5, 0, 0], ["F", "8j", 0.135, 0.7166, 0], ["F", "16k", 0.0971, 0.1926, 0.1284], ["F", "16k", 0.2445, 0.0764, 0.3801]], "relaxed_in": "r²SCAN", "before_relaxation": {"source": "a calculated one from the Alexandria database", "space_group": "Ibam", "cell": {"a": 7.802, "b": 10.159, "c": 11.32}, "sites": [["Sr", "4a", 0, 0, 0.25], ["Nb", "8j", 0.1313, 0.3202, 0], ["F", "4d", 0.5, 0, 0], ["F", "8j", 0.1345, 0.7162, 0], ["F", "16k", 0.0977, 0.1921, 0.129], ["F", "16k", 0.2445, 0.0769, 0.3791]]}}, "notes_on_the_results": {"notes": ["The states at the Fermi level are averaged over about 0.1 eV. Its bands overlap so little that this average may be what gives it most of them, so they and the Sommerfeld coefficient are only rough.", "Through its 8 F, Sr shares corners with 8 Nb. Through its 7 F, Nb shares corners with 4 Sr and 3 Nb.", "The magnetic order is undecided, since the lowest states are too close to rank with confidence.", "Any gap is under 0.05 eV, as the valence and conduction bands touch or nearly do."]}, "run_times": {"relaxation_and_ground_state": ["The learned potential PET-MAD, first guess at the structure, which DFT may not use (28 atoms): 18 s on 4 vCPUs (AMD EPYC).", "r²SCAN single point, 2 runs (28 atoms): 20 s (72 k-points, light settings) and 26 s (3×3×3 k-mesh, spin-polarised) on 4 vCPUs (AMD EPYC).", "r²SCAN single point, 11 runs (spin-polarised): from 15 s (28 atoms, 72 k-points, light settings) to 61 s (56 atoms, 128 k-points) on 16 vCPUs (AMD EPYC), summing to 5.2 min.", "r²SCAN relaxation (28 atoms, 96 k-points, spin-polarised, 6 steps): 34 s on 16 vCPUs (AMD EPYC).", "r²SCAN single point with band energies, 3 runs (28 atoms, 256 k-points, spin-polarised): from 37 s (bands at 8 k-points) to 72 s (bands at 23 k-points) on 16 vCPUs, summing to 2.8 min.", "Together these used 2.4 vCPU-hours."]}}